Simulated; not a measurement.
{"formula": "LaGaOSe2", "space_group": "Pca2_1", "property": "surface energy and band edges", "of": {"face": "(1 1 0)", "termination": "LaSe, with Ga at 0.40 Å beneath it as cut"}, "method": {"name": "r²SCAN on a slab, with HSE06 for the band edges that are marked so", "program": "dft", "known_error": "In our tests on ten faces, ionisation energies were on average 0.4 eV off in HSE06 and 0.8 in r²SCAN, and up to 1.1 and 1.7 too low (MgO), and seven faces' affinities 0.3 and 0.4 eV off on average, and up to 0.9 and 1.2; the surface energy is untested."}, "notes": ["The cut breaks 4.9 La–O (2.41 to 2.43 Å), 4.9 La–Se (3.35 Å) and 2.4 Ga–Se (2.44 Å) bonds per nm², for the two new faces together.", "The slab is bare and stoichiometric. A learned potential (PET-OMat) chose its cut and starting positions, from which r²SCAN relaxed it, with its middle held. A reconstruction may have been missed.", "The remaining notes are on the crystal's structure and ground state.", "The gap in r²SCAN is typically 20 to 30% too narrow, by our tests."], "caution": "Some of these results are doubtful; see the notes after them.", "values": {"surface_energy_J_per_m2": 0.55, "ionisation_energy_eV": 5.29, "electron_affinity_eV": 3.22, "ionisation_energy_hse06_eV": 5.62, "electron_affinity_hse06_eV": 3.01, "gap_at_face_eV": 2.07, "tensile_surface_stress_averaged_over_directions_N_per_m": -0.6, "outer_atoms_move_out_from_slab_middle_A": {"Se": 0.46, "La": -0.53}}, "structure": {"cell": {"a": 6, "b": 12.294, "c": 5.978}, "sites": [["La", "4a", 0.0025, 0.0953, 0], ["Ga", "4a", 0.0787, 0.3985, 0.4099], ["O", "4a", 0.2507, 0.9986, 0.7469], ["Se", "4a", 0.0068, 0.7795, 1.0021], ["Se", "4a", 0.0279, 0.4155, 1.0062]], "relaxed_in": "r²SCAN", "starting_structure": "a calculated one from the Materials Project", "slab": {"atoms": 60, "thickness_A": 16.2, "surface_cell": {"a": 5.98, "b": 13.68, "gamma": 90.0}}}, "ground_state": {"method": "r²SCAN", "program": "dft", "energy_above_hull_meV_per_atom": 0, "magnetic_order": "none"}, "notes_on_the_results": {"notes": ["Relaxing moves Ga atoms by up to 1.0 Å, so the values are of a face that has rearranged, and may no longer end as it was cut.", "The surface stress isn't converged with thickness: a thinner slab gives -0.1 N/m."]}, "run_times": {"this_property": ["The learned potential PET-OMat, first guess at the structure, which DFT may not use (20 atoms): 7 s on 4 vCPUs (Intel Xeon).", "The learned potential PET-OMat, screening and relaxations of candidate slabs, 3 runs (at most 128 atoms): from 80 s (1 face) to 11 min (12 faces) on 16 vCPUs (AMD EPYC), summing to 15 min.", "r²SCAN relaxation in a fixed cell, 8 runs (cell with vacuum): from 14 s (20 atoms, 9 k-points, 5 steps) to 69 s (60 atoms, 6 k-points, 9 steps) on 16 vCPUs (AMD EPYC), summing to 5.9 min.", "r²SCAN single point, 8 runs: from 19 s (20 atoms, 9 k-points, cell with vacuum) to 30 s (40 atoms, 3 k-points, cell with vacuum) on 4 vCPUs (AMD EPYC), summing to 3.6 min.", "r²SCAN single point, 7 runs (cell with vacuum): from 20 s (40 atoms, 8 k-points) to 41 s (60 atoms, 8 k-points) on 16 vCPUs (AMD EPYC), summing to 3.3 min.", "r²SCAN single point with band energies, 4 runs (cell with vacuum): from 71 s (40 atoms, 16 k-points, bands at 28 k-points) to 2.5 min (60 atoms, 8 k-points, bands at 22 k-points) on 16 vCPUs (AMD EPYC), summing to 7.7 min.", "r²SCAN single point with band energies, 2 runs (20 atoms, bands at 1 k-point): 17 s (24 k-points) and 18 s (18 k-points) on 4 vCPUs (AMD EPYC).", "HSE06 single point (20 atoms, 24 k-points): 53 s on 16 vCPUs (AMD EPYC).", "HSE06 single point, 4 runs (cell with vacuum): from 44 s (20 atoms, 9 k-points) to 93 s (40 atoms, 3 k-points) on 16 vCPUs (AMD EPYC), summing to 5.2 min.", "Together these used 10 vCPU-hours.", "These runs were for 4 cuts of its faces together."]}}